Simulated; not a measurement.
{"formula": "Ti5Si3", "space_group": "I4/mcm", "property": "a calculation that gave no result", "of": {"calculation": "a slab", "settings": {"faces": 3, "most_electrons": 2100, "hybrid_electrons": 1200, "states": true, "thickness": 12, "hybrid": false}, "face": "(1 0 1)", "cut": "3 of 3"}, "method": {"name": "a slab, for the crystal as relaxed in r²SCAN", "program": "dft"}, "caution": "The crystal's structure or ground state is in some doubt; see the notes after the results.", "structure": {"cell": {"a": 6.545, "c": 11.481}, "sites": [["Ti", "4c", 0, 0, 0], ["Ti", "16l", 0.1666, 0.6666, 0.1505], ["Si", "4a", 0, 0, 0.25], ["Si", "8h", 0.3706, 0.8706, 0]], "relaxed_in": "r²SCAN", "starting_structure": "a calculated one from the Alexandria database"}, "ground_state": {"method": "r²SCAN", "program": "dft", "energy_above_hull_meV_per_atom": 47, "magnetic_order": "antiferromagnetic"}, "notes_on_the_results": {"notes": ["The slab of (1 0 1) gave no values. A run needed more time or memory than it was given.", "The remaining notes are on the crystal's structure and ground state.", "The crystal lies 47 meV per atom above another structure of this formula, a measured one (COD 1541130) in space group P6_3/mcm.", "DFT often gives a metal weak moments that the real one lacks, so this one's may not be real."]}, "run_times": {"this_calculation": ["The learned potential PET-OMat, first guess at the structure, which DFT may not use (32 atoms): 10 s on 4 vCPUs (AMD EPYC).", "The learned potential PET-OMat, screening and relaxations of candidate slabs, 5 runs: from 35 s (at most 96 atoms, 1 face) to 2.3 min (at most 96 atoms, 7 faces) on 16 vCPUs, summing to 6.7 min.", "r²SCAN relaxation in a fixed cell, 6 runs (spin-polarised, cell with vacuum): from 2.0 min (32 atoms, 36 k-points, 4 steps) to 12 min (96 atoms, 16 k-points, 7 steps) on 16 vCPUs (AMD EPYC), summing to 38 min.", "r²SCAN single point, 9 runs (spin-polarised): from 51 s (32 atoms, 486 k-points) to 11 min (64 atoms, 45 k-points, cell with vacuum) on 16 vCPUs (AMD EPYC), summing to 42 min.", "r²SCAN relaxation in a fixed cell, with its SCF unconverged (64 atoms, 18 k-points, spin-polarised, cell with vacuum, 2 steps): 61 min on 16 vCPUs (AMD EPYC).", "r²SCAN relaxation in a fixed cell, unfinished (64 atoms, 18 k-points, spin-polarised, cell with vacuum): 6.3 h on 32 vCPUs (AMD EPYC).", "Together these used 240 vCPU-hours."]}}